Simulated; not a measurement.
{"subject": "A step of wet etching: the Si–O bond of Si(OSiH₃)(CH₃)₂–OSiH₃, attacked in water by water, with 3 further water molecules", "context": "The cluster is a free molecule that stands for one site of a low-k organosilicate, with no lattice to hold it. The etchant is met in rinses and every aqueous bath. Clusters and etchants are crossed systematically, so this needn't be a workable etch, and one step's rate isn't a film's etch rate.", "cluster_smiles": "C[Si:1](C)(O[SiH3])[O:2][SiH3]", "etchant_smiles": "[OH2:3]", "numbered_atoms": "1 is the centre, 2 leaves it, and 3 or an atom like it attacks. Protons on N, O, S and halogens are free to move, so the names are of the starting forms.", "total_charge": 0, "method": {"search": "A learned potential (OrbMol-v2), with a correction for the solvent that we fitted to DFT, searched at random for the complexes, intermediates and saddles, with protons passing directly or by way of the other molecules. It kept only paths on which the named etchant breaks the named bond, though a water may bind the centre too, and which leave the cluster's other bonds whole. So an attack by another of the molecules, on another bond or on a capping group may be faster. Most of that search ran on a quicker network that we taught to copy the potential, which then refined the lowest. All structures are closed shells, so no path by way of radicals, or of the solid's own electrons and holes, was searched.", "structures_and_vibrations": "B3LYP-D4 in PySCF, in a C-PCM continuum of water with SMD's radii (but at least 2 Å for metals), then converged the lowest candidates, followed each saddle downhill to both its ends by relaxations in short steps, and gave the vibrations, by differences of its forces. Its basis is def2-SVP on H to F, and def2-TZVP on heavier atoms without the main groups' f functions, with diffuse functions on N, chalcogens and halogens. Every structure, vibration and energy here is from DFT or beyond. ", "energies": "Final energies are single points by PySCF, in the def2-TZVPD basis with density fitting, in SMD's continuum of water at 25 °C, with SMD18's radii for Br and I and at least 2 Å for each metal. Elements past Kr have def2's scalar-relativistic core potentials, and there is no other relativity, no spin–orbit coupling and no counterpoise correction. The second continuum is C-PCM, with 1.2 times the van der Waals radii (1.32 Å for H, and at least 2.4 Å for metals) and no surface tensions. The values in a vacuum are on the same structures. There most ions with two or more negative charges don't bind their last electrons, which only the basis holds in. CCSD(T) is a composite estimate of its basis limit in a vacuum, with ωB97M-V's solvation energy added: Hartree–Fock in quadruple zeta, MP2's correlation extrapolated from triple and quadruple zeta (both by PySCF), and Psi4's DLPNO-CCSD(T) less its local MP2 in triple zeta, with its normal cut-offs, but for a tight one on pairs and looser ones on triples. The bases are jun-cc-pV(n+d)Z for H, B to F and Al to Cl, cc-pwCVnZ for the d block, and aug-cc-pwCVnZ less its highest diffuse shell for the heavier p block, with core potentials from Cu on. The d block's outer cores and the heavier p block's d shells are correlated, and other cores are frozen. On 14 small reactions of ours, the local approximation was 0.014 eV (0.6% of their mean size) from canonical CCSD(T) on average, and at most 0.04 eV (3%), and bound every complex a little too weakly.", "charges_and_bond_orders": "Charges, Wiberg's bond orders (both in intrinsic atomic orbitals) and frontier levels are ωB97M-V's in SMD. Atoms are numbered by their lines in that point's own structure, and angles are in degrees.", "free_energies": "A free energy adds to each method's energy the zero-point and thermal terms of a rigid rotor and harmonic oscillator, with Grimme's free-rotor entropy for soft modes, at 1 mol/L. Each state is the lowest arrangement that was found for it, with no symmetry number or entropy of conformers, so values are for one bond. Changes of conformer and of hydrogen bonds, the moves of protons away from an intermediate's centre or within the reactants' and products' complexes, and a metal's uptake of water are all taken to be fast.", "barriers_and_rates": "The barrier is the largest rise in free energy along the path, from the separate reactants, their complex, or any intermediate that is reached before that rise's top. B3LYP-D4, with estimated thermal terms, judges which minima off the path are so reached. But where such a minimum seemed deep enough to raise the barrier, and its way in lay within about 30 kJ/mol of that top, ωB97M-V at 25 °C settles it for all methods. Every method's barrier is along the path that is lowest by ωB97M-V, which needn't be its own lowest. Rates are Eyring's, with no tunnelling or recrossing. The continuum is that of pure water at 25 °C at every temperature, which is a rough stand-in for a hot or concentrated bath, and its own entropy is counted in the energy. Bringing molecules together costs a gas's entropy here, so a barrier from the separate reactants probably grows too fast with temperature, by roughly 15 kJ/mol in 100 K, and these rates give no reliable activation energy."}, "known_errors": "These calculations missed their check against measurements, in every method. On 31 measured rates of molecules in water, ωB97M-V's barriers are 13 kJ/mol (17%) off on average, which is over a hundredfold in rate. It orders 49 of 53 clearly different pairs of molecules' rates rightly, but its differences are about as far off as the measured ones are large. Against 19 etch rates of Si, Ge and their compounds, each taken as one site's barrier, it's 27 kJ/mol (30%) off, and orders only 16 of 21 clear pairs rightly, so it doesn't predict selectivities. Its 22 activation energies are 30 kJ/mol (51%) too low on average. No molecule tested an oxidation, fluoride's attack on Si, or any bond of Si or Ge but Si–O, and nothing tested HfO₂, ZrO₂, a low-k film or any III–V compound but AlN. For Si–O bonds, ωB97M-V's barriers are 13 kJ/mol (19%) too high on average for four methylsiloxanes with H₃O⁺ and OH⁻, but 30 (30%) too low against six etch rates of silica. In our own tests, three new searches in place of the one, with an earlier and less thorough way of following them up, moved 102 barriers by 4 kJ/mol (6%) on average, 13 of them by over 10, and by at most 26. Converging and vibrating the structures again in a triple-zeta basis on every atom moved 21 smaller cases' barriers by 1.2 kJ/mol (1.4%) on average, and by at most 4. The forces leave out the grid's response. Adding it, on a finer grid, moved 34 structures' free energies by 0.3 kJ/mol on average (0.4% of a typical barrier), and by at most 3.", "separate_reactants": {"about": "The zero of every level is the cluster alone at 1 mol/L, and the etchant together with its waters at 13.8 mol/L, which is pure water's 55.3 shared among such clusters, each in the continuum.", "cluster": {"centre": "Si2", "centre's_charge": 1.73, "centre's_neighbours": [{"atoms": "Si2–O6", "group": "O(Si), which leaves", "length_ang": 1.654, "bond_order": 0.71, "charge": -1.01, "hydrogen_bonds_accepted": 0}, {"atoms": "Si2–C1", "group": "CH₃", "length_ang": 1.85, "bond_order": 0.82, "charge": -0.93, "angle_from_the_leaving_atom": 108}, {"atoms": "Si2–C3", "group": "CH₃", "length_ang": 1.85, "bond_order": 0.82, "charge": -0.93, "angle_from_the_leaving_atom": 110}, {"atoms": "Si2–O4", "group": "O(Si)", "length_ang": 1.654, "bond_order": 0.71, "charge": -1.01, "hydrogen_bonds_accepted": 0, "angle_from_the_leaving_atom": 107}], "highest_filled_eV": -10.277, "lowest_empty_eV": 0.916}, "etchant_with_its_waters": {"molecules": "4 H₂O", "highest_filled_eV": -11.552}}, "mechanism": "associative: the centre takes a new group, and the bond breaks afterwards", "lowest_path_found": [{"point": "the reactants' complex", "molecules": "Si₃C₂H₁₂O₂ + 4 H₂O", "free_energy_at_25_C_kJ_per_mol": {"ωB97M-V": 24.7, "PBE0-D3(BJ)": 21.8, "r²SCAN-D4": 22.1, "LC-ωPBE-D3(BJ)": 23.9, "ωB97M-V in C-PCM": 33.8}, "energy_without_thermal_terms_by_ωB97M-V_kJ_per_mol": -28.7, "centre": "Si2", "centre's_charge": 1.7, "centre's_neighbours": [{"atoms": "Si2–O6", "group": "O(Si), which leaves", "length_ang": 1.663, "bond_order": 0.7, "charge": -1.0, "hydrogen_bonds_accepted": 1}, {"atoms": "Si2–C1", "group": "CH₃", "length_ang": 1.845, "bond_order": 0.84, "charge": -0.92, "angle_from_the_leaving_atom": 108}, {"atoms": "Si2–C3", "group": "CH₃", "length_ang": 1.851, "bond_order": 0.83, "charge": -0.92, "angle_from_the_leaving_atom": 109}, {"atoms": "Si2–O4", "group": "O(Si)", "length_ang": 1.661, "bond_order": 0.71, "charge": -1.0, "hydrogen_bonds_accepted": 1, "angle_from_the_leaving_atom": 106}]}, {"point": "saddle 1", "what": "Between the two ends of its descents, Si2–O10 forms.", "unstable_mode_per_cm": "93i", "that_mode_mostly_changes": ["Si2–O10"], "free_energy_at_25_C_kJ_per_mol": {"ωB97M-V": 125.3, "PBE0-D3(BJ)": 127.3, "r²SCAN-D4": 122.2, "LC-ωPBE-D3(BJ)": 127.5, "ωB97M-V in C-PCM": 128.5}, "energy_without_thermal_terms_by_ωB97M-V_kJ_per_mol": 67.9, "centre": "Si2", "centre's_charge": 1.67, "centre's_neighbours": [{"atoms": "Si2–O6", "group": "O(Si), which leaves", "length_ang": 1.767, "bond_order": 0.56, "charge": -1.0, "hydrogen_bonds_accepted": 1}, {"atoms": "Si2–C1", "group": "CH₃", "length_ang": 1.897, "bond_order": 0.78, "charge": -0.9, "angle_from_the_leaving_atom": 93}, {"atoms": "Si2–C3", "group": "CH₃", "length_ang": 1.866, "bond_order": 0.8, "charge": -0.91, "angle_from_the_leaving_atom": 101}, {"atoms": "Si2–O4", "group": "O(Si)", "length_ang": 1.745, "bond_order": 0.59, "charge": -1.03, "hydrogen_bonds_accepted": 0, "angle_from_the_leaving_atom": 151}, {"atoms": "Si2–O10", "group": "OH₂", "length_ang": 1.947, "bond_order": 0.41, "charge": -0.69, "hydrogen_bonds_accepted": 0, "angle_from_the_leaving_atom": 80}]}, {"point": "intermediate 1", "what": "an adduct", "molecules": "Si₃C₂H₁₄O₃ + 3 H₂O", "free_energy_at_25_C_kJ_per_mol": {"ωB97M-V": 115.7, "PBE0-D3(BJ)": 116.0, "r²SCAN-D4": 110.7, "LC-ωPBE-D3(BJ)": 116.4, "ωB97M-V in C-PCM": 120.3}, "energy_without_thermal_terms_by_ωB97M-V_kJ_per_mol": 60.6, "centre": "Si2", "centre's_charge": 1.67, "centre's_neighbours": [{"atoms": "Si2–O6", "group": "O(Si), which leaves", "length_ang": 1.812, "bond_order": 0.5, "charge": -1.01, "hydrogen_bonds_accepted": 1}, {"atoms": "Si2–C1", "group": "CH₃", "length_ang": 1.881, "bond_order": 0.8, "charge": -0.9, "angle_from_the_leaving_atom": 95}, {"atoms": "Si2–C3", "group": "CH₃", "length_ang": 1.875, "bond_order": 0.8, "charge": -0.9, "angle_from_the_leaving_atom": 93}, {"atoms": "Si2–O4", "group": "O(Si)", "length_ang": 1.788, "bond_order": 0.53, "charge": -1.05, "hydrogen_bonds_accepted": 0, "angle_from_the_leaving_atom": 163}, {"atoms": "Si2–O10", "group": "OH₂", "length_ang": 1.818, "bond_order": 0.5, "charge": -0.68, "hydrogen_bonds_accepted": 0, "angle_from_the_leaving_atom": 82}]}, {"point": "saddle 2", "what": "Between the two ends of its descents, H28 moves from O10 to O9.", "unstable_mode_per_cm": "497i", "that_mode_mostly_changes": ["O9–H28", "O10–H28"], "free_energy_at_25_C_kJ_per_mol": {"ωB97M-V": 115.0, "PBE0-D3(BJ)": 112.7, "r²SCAN-D4": 105.0, "LC-ωPBE-D3(BJ)": 114.6, "ωB97M-V in C-PCM": 122.4}, "energy_without_thermal_terms_by_ωB97M-V_kJ_per_mol": 66.6, "note": "By ωB97M-V, with the thermal terms, it lies under a neighbouring minimum, and so is no barrier from that side.", "centre": "Si2", "centre's_charge": 1.66, "centre's_neighbours": [{"atoms": "Si2–O6", "group": "O(Si), which leaves", "length_ang": 1.836, "bond_order": 0.48, "charge": -1.01, "hydrogen_bonds_accepted": 1}, {"atoms": "Si2–C1", "group": "CH₃", "length_ang": 1.88, "bond_order": 0.8, "charge": -0.9, "angle_from_the_leaving_atom": 92}, {"atoms": "Si2–C3", "group": "CH₃", "length_ang": 1.882, "bond_order": 0.8, "charge": -0.9, "angle_from_the_leaving_atom": 93}, {"atoms": "Si2–O4", "group": "O(Si)", "length_ang": 1.81, "bond_order": 0.51, "charge": -1.05, "hydrogen_bonds_accepted": 0, "angle_from_the_leaving_atom": 167}, {"atoms": "Si2–O10", "group": "OH₂", "length_ang": 1.779, "bond_order": 0.56, "charge": -0.75, "hydrogen_bonds_accepted": 0, "angle_from_the_leaving_atom": 84}], "other_changing_bonds": [{"atoms": "O9–H28", "length_ang": 1.214, "bond_order": 0.41}, {"atoms": "O10–H28", "length_ang": 1.2, "bond_order": 0.42}]}, {"point": "intermediate 2", "what": "an adduct", "molecules": "Si₃C₂H₁₃O₃⁻ + H₃O⁺ + 2 H₂O", "free_energy_at_25_C_kJ_per_mol": {"ωB97M-V": 129.4, "PBE0-D3(BJ)": 127.2, "r²SCAN-D4": 118.1, "LC-ωPBE-D3(BJ)": 131.1, "ωB97M-V in C-PCM": 138.1}, "energy_without_thermal_terms_by_ωB97M-V_kJ_per_mol": 66.0, "centre": "Si2", "centre's_charge": 1.63, "centre's_neighbours": [{"atoms": "Si2–O6", "group": "O(Si), which leaves", "length_ang": 1.885, "bond_order": 0.44, "charge": -1.02, "hydrogen_bonds_accepted": 1}, {"atoms": "Si2–C1", "group": "CH₃", "length_ang": 1.878, "bond_order": 0.81, "charge": -0.89, "angle_from_the_leaving_atom": 94}, {"atoms": "Si2–C3", "group": "CH₃", "length_ang": 1.885, "bond_order": 0.8, "charge": -0.89, "angle_from_the_leaving_atom": 89}, {"atoms": "Si2–O4", "group": "O(Si)", "length_ang": 1.827, "bond_order": 0.49, "charge": -1.02, "hydrogen_bonds_accepted": 1, "angle_from_the_leaving_atom": 166}, {"atoms": "Si2–O9", "group": "OH", "length_ang": 1.749, "bond_order": 0.62, "charge": -0.83, "hydrogen_bonds_accepted": 1, "angle_from_the_leaving_atom": 83}]}, {"point": "saddle 3", "what": "Between the two ends of its descents, Si2–O6 breaks, H26 moves from O9 to O11 and H31 moves from O11 to O6.", "unstable_mode_per_cm": "345i", "that_mode_mostly_changes": ["O11–H26", "O9–H26"], "free_energy_at_25_C_kJ_per_mol": {"ωB97M-V": 126.9, "PBE0-D3(BJ)": 121.0, "r²SCAN-D4": 111.7, "LC-ωPBE-D3(BJ)": 125.2, "ωB97M-V in C-PCM": 136.7}, "energy_without_thermal_terms_by_ωB97M-V_kJ_per_mol": 73.7, "note": "By ωB97M-V, with the thermal terms, it lies under a neighbouring minimum, and so is no barrier from that side.", "centre": "Si2", "centre's_charge": 1.66, "centre's_neighbours": [{"atoms": "Si2–O6", "group": "O(Si), which leaves", "length_ang": 1.895, "bond_order": 0.43, "charge": -1.0, "hydrogen_bonds_accepted": 1}, {"atoms": "Si2–C1", "group": "CH₃", "length_ang": 1.883, "bond_order": 0.79, "charge": -0.9, "angle_from_the_leaving_atom": 90}, {"atoms": "Si2–C3", "group": "CH₃", "length_ang": 1.888, "bond_order": 0.78, "charge": -0.9, "angle_from_the_leaving_atom": 93}, {"atoms": "Si2–O4", "group": "O(Si)", "length_ang": 1.824, "bond_order": 0.5, "charge": -1.05, "hydrogen_bonds_accepted": 0, "angle_from_the_leaving_atom": 171}, {"atoms": "Si2–O8", "group": "OH", "length_ang": 1.72, "bond_order": 0.66, "charge": -0.86, "hydrogen_bonds_accepted": 1, "angle_from_the_leaving_atom": 85}], "other_changing_bonds": [{"atoms": "O6–H31", "length_ang": 1.537, "bond_order": 0.18}, {"atoms": "O9–H26", "length_ang": 1.152, "bond_order": 0.47}, {"atoms": "O11–H26", "length_ang": 1.27, "bond_order": 0.36}, {"atoms": "O11–H31", "length_ang": 1.028, "bond_order": 0.66}]}, {"point": "the products' complex", "molecules": "Si₂C₂H₁₀O₂ + SiH₄O + 3 H₂O", "free_energy_at_25_C_kJ_per_mol": {"ωB97M-V": 34.5, "PBE0-D3(BJ)": 29.5, "r²SCAN-D4": 29.3, "LC-ωPBE-D3(BJ)": 33.7, "ωB97M-V in C-PCM": 38.6}, "energy_without_thermal_terms_by_ωB97M-V_kJ_per_mol": -19.7, "centre": "Si2", "centre's_charge": 1.71, "centre's_neighbours": [{"atoms": "Si2–O6", "group": "OH(Si), which leaves", "length_ang": 3.634, "bond_order": 0, "charge": -0.9, "hydrogen_bonds_accepted": 1}, {"atoms": "Si2–C1", "group": "CH₃", "length_ang": 1.854, "bond_order": 0.82, "charge": -0.92}, {"atoms": "Si2–C3", "group": "CH₃", "length_ang": 1.848, "bond_order": 0.83, "charge": -0.92}, {"atoms": "Si2–O4", "group": "O(Si)", "length_ang": 1.668, "bond_order": 0.69, "charge": -1.0, "hydrogen_bonds_accepted": 1}, {"atoms": "Si2–O9", "group": "OH", "length_ang": 1.661, "bond_order": 0.75, "charge": -0.89, "hydrogen_bonds_accepted": 1}]}], "barrier": {"at_25_C_kJ_per_mol": {"ωB97M-V": 129.4, "PBE0-D3(BJ)": 127.3, "r²SCAN-D4": 122.2, "LC-ωPBE-D3(BJ)": 131.1, "ωB97M-V in C-PCM": 138.1}, "range_over_the_methods_kJ_per_mol": 15.9, "that_range_as_percent_of_ωB97M-V's_barrier": 12, "by_ωB97M-V_it_runs": "from the separate reactants to intermediate 2", "its_parts_by_ωB97M-V_kJ_per_mol": {"energy_in_a_vacuum": 71.1, "the_continuum": -5.2, "zero_point_energy": 11.8, "thermal_enthalpy": -4.5, "minus_T_times_entropy": 56.1}, "the_same_rise_by_the_structures'_B3LYP-D4_kJ_per_mol": 139.9}, "rates": [{"celsius": 25, "barrier_by_ωB97M-V_kJ_per_mol": 129.4, "log10_of_the_rate_per_second_in_pure_water": {"ωB97M-V": -9.9, "PBE0-D3(BJ)": -9.5, "r²SCAN-D4": -8.6, "LC-ωPBE-D3(BJ)": -10.2, "ωB97M-V in C-PCM": -11.4}}, {"celsius": 80, "barrier_by_ωB97M-V_kJ_per_mol": 139.7, "log10_of_the_rate_per_second_in_pure_water": {"ωB97M-V": -7.8, "PBE0-D3(BJ)": -7.5, "r²SCAN-D4": -6.6, "LC-ωPBE-D3(BJ)": -8.1, "ωB97M-V in C-PCM": -9.1}}, {"celsius": 160, "barrier_by_ωB97M-V_kJ_per_mol": 154.8, "log10_of_the_rate_per_second_in_pure_water": {"ωB97M-V": -5.7, "PBE0-D3(BJ)": -5.5, "r²SCAN-D4": -4.6, "LC-ωPBE-D3(BJ)": -5.9, "ωB97M-V in C-PCM": -6.8}}], "another_path": {"mechanism": "associative: the centre takes a new group, and the bond breaks afterwards", "points": ["the reactants' complex", {"point": "saddle 4", "what": "Between the two ends of its descents, Si2–O11 forms, H24 moves from O8 to O10 and H31 moves from O11 to O8.", "unstable_mode_per_cm": "619i", "that_mode_mostly_changes": ["O8–H24", "O10–H24"], "free_energy_at_25_C_kJ_per_mol": {"ωB97M-V": 129.2, "PBE0-D3(BJ)": 123.8, "r²SCAN-D4": 116.1, "LC-ωPBE-D3(BJ)": 127.6, "ωB97M-V in C-PCM": 140.0}, "energy_without_thermal_terms_by_ωB97M-V_kJ_per_mol": 76.6, "note": "By ωB97M-V, with the thermal terms, it lies under a neighbouring minimum, and so is no barrier from that side.", "centre": "Si2", "centre's_charge": 1.64, "centre's_neighbours": [{"atoms": "Si2–O6", "group": "O(Si), which leaves", "length_ang": 1.736, "bond_order": 0.61, "charge": -0.98, "hydrogen_bonds_accepted": 1}, {"atoms": "Si2–C1", "group": "CH₃", "length_ang": 1.882, "bond_order": 0.8, "charge": -0.89, "angle_from_the_leaving_atom": 116}, {"atoms": "Si2–C3", "group": "CH₃", "length_ang": 1.887, "bond_order": 0.8, "charge": -0.89, "angle_from_the_leaving_atom": 120}, {"atoms": "Si2–O4", "group": "O(Si)", "length_ang": 1.838, "bond_order": 0.47, "charge": -1.03, "hydrogen_bonds_accepted": 0, "angle_from_the_leaving_atom": 88}, {"atoms": "Si2–O11", "group": "OH", "length_ang": 1.865, "bond_order": 0.47, "charge": -0.87, "hydrogen_bonds_accepted": 1, "angle_from_the_leaving_atom": 88}], "other_changing_bonds": [{"atoms": "O8–H24", "length_ang": 1.254, "bond_order": 0.38}, {"atoms": "O8–H31", "length_ang": 1.061, "bond_order": 0.6}, {"atoms": "O10–H24", "length_ang": 1.169, "bond_order": 0.46}, {"atoms": "O11–H31", "length_ang": 1.447, "bond_order": 0.24}]}, "intermediate 2", "saddle 3", "the products' complex"], "barrier_at_25_C_kJ_per_mol": {"ωB97M-V": 129.4, "PBE0-D3(BJ)": 127.2, "r²SCAN-D4": 118.1, "LC-ωPBE-D3(BJ)": 131.1, "ωB97M-V in C-PCM": 140.0}}, "net_reaction": {"about": "That bond's reaction with the neutral reagent, between separate molecules in the continuum with no explicit water, each at 1 mol/L but for water, which is pure. Against eight measured equilibria, ωB97M-V's net reactions are 28 kJ/mol (109%) too favourable for the four in which HF replaces a borate's OH, and 6 (47%) off on average for the rest.", "smiles": "C[Si](C)(O[SiH3])O[SiH3] + O >> C[Si](C)(O)O[SiH3] + O[SiH3]", "free_energy_at_25_C_kJ_per_mol": {"ωB97M-V": 7.5, "PBE0-D3(BJ)": 8.8, "r²SCAN-D4": 7.0, "LC-ωPBE-D3(BJ)": 10.7, "CCSD(T)": 9.5, "ωB97M-V in C-PCM": 7.9}, "energy_without_thermal_terms_by_ωB97M-V_kJ_per_mol": 20.8}, "other_saddles_or_held_points": {"about": "These are the structures' own B3LYP-D4 energies, with no thermal terms, above the reactants' complex. None is on the paths above.", "list": [{"between": ["the reactants' complex", "a side reaction's product"], "is_a_saddle": true, "energy_kJ_per_mol": 114.9, "changing_bonds_ang": ["Si–O 1.90", "O–Si 2.49", "O–H 1.47", "O–H 1.05", "O–H 1.22", "O–H 1.21"]}, {"between": ["the reactants' complex", "the products' complex"], "is_a_saddle": true, "energy_kJ_per_mol": 116.6, "changing_bonds_ang": ["Si–O 1.99", "O–H 1.53", "O–H 1.03", "O–H 1.27", "O–H 1.55", "O–H 1.03", "O–H 1.16"]}]}, "starts_in_the_search": 9309, "series": ["Si–OSiH₃, with OSiH₃ or CH₃ on the centre, in which what changes is the number of CH₃ groups on the centre", "Si(OSiH₃)(CH₃)₂–OSiH₃ with each etchant"], "structures_ang": {"the separate cluster": ["C -1.572 1.628 0.412", "Si -0.654 0.031 0.231", "C -1.641 -1.465 0.690", "O -0.152 -0.156 -1.334", "Si 0.835 0.438 -2.504", "O 0.704 0.120 1.170", "Si 2.152 -0.590 1.481", "H -1.893 1.777 1.455", "H -0.937 2.481 0.121", "H -2.470 1.632 -0.228", "H -1.970 -1.404 1.740", "H -1.042 -2.383 0.568", "H -2.537 -1.551 0.054", "H 1.869 1.322 -1.912", "H 0.035 1.211 -3.486", "H 1.493 -0.697 -3.194", "H 2.874 -0.858 0.212", "H 1.954 -1.871 2.204", "H 2.950 0.334 2.321"], "the reactants' complex": ["C 2.759 -0.453 -0.739", "Si 1.130 -1.201 -0.302", "C 1.020 -3.035 -0.521", "O -0.036 -0.455 -1.223", "Si -1.619 -0.657 -1.655", "O 0.794 -0.814 1.280", "Si 0.007 -1.424 2.600", "O -2.103 3.225 -0.980", "O 0.715 2.096 1.449", "O 0.535 2.454 -1.315", "O -2.048 2.010 1.496", "H 2.758 0.632 -0.550", "H 3.562 -0.907 -0.136", "H 2.990 -0.620 -1.803", "H 0.025 -3.414 -0.237", "H 1.773 -3.543 0.104", "H 1.203 -3.311 -1.572", "H -1.946 0.380 -2.658", "H -2.492 -0.502 -0.466", "H -1.817 -2.006 -2.237", "H -1.423 -1.654 2.279", "H 0.123 -0.424 3.685", "H 0.630 -2.703 3.017", "H -2.707 2.751 -1.571", "H -2.195 2.776 -0.103", "H 0.752 2.315 0.487", "H 0.908 1.140 1.477", "H -0.401 2.767 -1.295", "H 0.459 1.494 -1.464", "H -2.296 1.078 1.397", "H -1.060 2.006 1.556"], "saddle 1": ["C 1.903 1.520 -0.789", "Si 0.179 0.729 -0.735", "C -1.166 1.986 -0.430", "O 0.092 0.503 -2.463", "Si 0.691 1.123 -3.842", "O 0.415 0.105 0.901", "Si 1.650 -0.515 1.778", "O -1.841 0.193 2.462", "O -0.665 -3.066 0.625", "O -0.817 -0.939 -0.853", "O -1.992 -2.489 2.909", "H 2.686 0.765 -0.983", "H 2.150 2.016 0.163", "H 1.979 2.274 -1.589", "H -2.161 1.514 -0.382", "H -0.999 2.521 0.517", "H -1.185 2.728 -1.245", "H 0.578 2.607 -3.881", "H -0.077 0.569 -4.988", "H 2.124 0.772 -4.034", "H 2.455 -1.474 0.976", "H 2.560 0.547 2.279", "H 1.081 -1.229 2.949", "H -2.579 0.529 1.931", "H -1.062 0.210 1.854", "H -1.096 -2.918 1.509", "H 0.216 -3.424 0.814", "H -0.702 -1.733 -0.233", "H -0.927 -1.251 -1.766", "H -1.984 -1.502 2.817", "H -1.507 -2.671 3.728"], "intermediate 1": ["C 0.238 -2.336 -0.871", "Si -0.552 -0.664 -0.530", "C -1.091 0.465 -1.928", "O -2.191 -1.325 -0.255", "Si -3.239 -2.346 -0.949", "O 1.024 0.205 -0.321", "Si 2.555 -0.199 0.069", "O 0.683 0.937 2.925", "O 1.429 3.378 2.112", "O -0.802 -0.121 1.187", "O 0.853 2.909 -0.495", "H 0.455 -2.844 0.084", "H -0.432 -2.999 -1.441", "H 1.184 -2.255 -1.429", "H -0.246 0.798 -2.549", "H -1.568 1.365 -1.503", "H -1.838 -0.023 -2.572", "H -3.033 -3.750 -0.494", "H -4.631 -1.958 -0.596", "H -3.130 -2.346 -2.436", "H 3.284 -0.791 -1.086", "H 3.282 1.029 0.486", "H 2.611 -1.177 1.188", "H 1.455 0.413 3.190", "H 1.030 1.835 2.661", "H 2.381 3.552 2.169", "H 1.238 3.286 1.142", "H -0.136 0.313 1.855", "H -1.625 -0.416 1.610", "H 0.861 1.916 -0.478", "H -0.051 3.149 -0.745"], "saddle 2": ["C 0.592 -1.170 -1.884", "Si -0.397 0.132 -0.955", "C -0.602 1.872 -1.642", "O -1.991 -0.422 -1.609", "Si -2.635 -0.858 -3.027", "O 1.052 0.589 0.077", "Si 1.452 1.917 0.932", "O 0.401 0.487 4.384", "O 0.010 -1.322 2.457", "O -1.139 -0.282 0.608", "O 2.294 -1.567 1.110", "H 0.430 -2.157 -1.417", "H 1.672 -0.969 -1.882", "H 0.258 -1.255 -2.931", "H 0.358 2.396 -1.770", "H -1.217 2.470 -0.946", "H -1.125 1.867 -2.610", "H -2.411 -2.301 -3.330", "H -4.107 -0.631 -3.010", "H -2.073 -0.082 -4.172", "H 2.340 1.525 2.060", "H 2.189 2.911 0.103", "H 0.262 2.604 1.503", "H 0.389 0.106 5.276", "H 1.278 0.896 4.302", "H 0.907 -1.547 2.077", "H 0.170 -0.661 3.190", "H -0.569 -0.774 1.542", "H -2.015 -0.681 0.480", "H 2.293 -2.303 0.480", "H 1.933 -0.789 0.605"], "intermediate 2": ["C -1.136 -2.079 0.774", "Si -0.262 -0.540 0.143", "C 1.570 -0.654 -0.287", "O -0.707 -0.701 -1.621", "Si -2.086 -1.118 -2.384", "O 0.207 0.072 1.863", "Si 0.534 -0.611 3.298", "O 1.454 2.465 1.246", "O -1.243 0.907 0.115", "O 0.089 2.762 -0.942", "O 0.683 1.253 -2.931", "H -0.465 -2.662 1.426", "H -1.472 -2.752 -0.029", "H -2.015 -1.801 1.378", "H 1.984 0.349 -0.475", "H 2.138 -1.084 0.551", "H 1.746 -1.261 -1.188", "H -3.297 -0.873 -1.554", "H -2.217 -0.330 -3.639", "H -2.086 -2.561 -2.755", "H 1.171 0.396 4.191", "H 1.471 -1.766 3.180", "H -0.691 -1.111 3.983", "H 2.408 2.303 1.191", "H 1.059 1.601 1.540", "H -0.595 2.063 -0.575", "H -1.328 1.243 1.022", "H 0.777 2.756 -0.189", "H 0.472 2.283 -1.765", "H 0.225 0.462 -2.536", "H 1.611 0.990 -3.033"], "saddle 3": ["C 1.722 0.976 -0.910", "Si 0.345 -0.309 -0.874", "C 0.783 -2.134 -1.078", "O -0.040 -0.102 -2.644", "Si 0.600 -0.475 -4.080", "O 0.467 -0.390 1.016", "Si -0.033 -1.532 2.069", "O -1.286 0.155 -0.587", "O -1.481 2.298 2.958", "O -2.850 0.799 1.425", "O 0.774 1.869 2.185", "H 1.285 1.983 -0.793", "H 2.454 0.836 -0.100", "H 2.257 0.966 -1.871", "H -0.131 -2.715 -1.293", "H 1.277 -2.587 -0.206", "H 1.455 -2.273 -1.941", "H 0.188 -1.830 -4.550", "H 2.093 -0.461 -4.069", "H 0.153 0.502 -5.113", "H 1.031 -2.536 2.352", "H -1.225 -2.274 1.577", "H -0.391 -0.885 3.361", "H -2.071 1.668 2.386", "H -1.736 0.306 -1.432", "H -0.396 2.127 2.608", "H -1.558 2.007 3.882", "H -2.240 0.511 0.680", "H -3.185 -0.016 1.830", "H 1.043 2.538 1.534", "H 0.696 0.979 1.676"], "the products' complex": ["C 2.587 -1.058 -0.385", "Si 0.882 -0.766 -1.053", "C 0.651 -1.291 -2.809", "O 0.526 0.859 -0.927", "Si 1.137 2.306 -0.419", "O -0.588 -0.411 2.252", "Si 0.640 -0.011 3.289", "O -2.376 1.110 -1.149", "O -0.253 -1.580 -0.155", "O -2.417 1.365 1.567", "O -2.794 -1.636 -1.222", "H 2.837 -2.129 -0.444", "H 3.339 -0.497 -0.964", "H 2.667 -0.746 0.669", "H -0.369 -1.058 -3.156", "H 0.811 -2.377 -2.916", "H 1.367 -0.772 -3.465", "H 1.162 3.242 -1.569", "H 0.257 2.854 0.639", "H 2.509 2.130 0.111", "H 1.432 -1.245 3.496", "H 0.103 0.476 4.584", "H 1.509 1.043 2.706", "H -2.653 0.167 -1.229", "H -1.405 1.072 -1.234", "H -0.385 -1.247 0.769", "H -1.902 -1.731 -0.809", "H -2.441 1.333 0.574", "H -2.139 2.269 1.784", "H -1.275 0.286 2.019", "H -3.418 -1.957 -0.554"], "saddle 4": ["C 0.423 2.622 -1.500", "Si 0.178 0.892 -0.800", "C 0.997 -0.661 -1.492", "O 1.555 1.166 0.385", "Si 2.725 0.324 1.116", "O -0.879 0.771 0.572", "Si -0.635 1.458 2.058", "O -2.298 -1.743 -1.747", "O 0.083 -3.040 1.429", "O -2.018 -1.629 0.646", "O -1.300 0.546 -1.885", "H 1.383 2.653 -2.044", "H 0.503 3.358 -0.685", "H -0.368 2.945 -2.192", "H 0.969 -1.461 -0.734", "H 0.518 -1.048 -2.402", "H 2.059 -0.469 -1.715", "H 3.894 0.078 0.223", "H 3.222 1.064 2.308", "H 2.268 -1.017 1.595", "H -1.961 1.415 2.730", "H 0.309 0.694 2.909", "H -0.208 2.872 1.968", "H -2.205 -1.788 -0.497", "H -3.233 -1.722 -2.006", "H 0.841 -2.429 1.453", "H 0.007 -3.375 2.336", "H -1.252 -2.207 0.945", "H -1.658 -0.693 0.675", "H -2.011 1.191 -1.757", "H -1.909 -0.767 -1.891"]}, "run_times": ["search by a learned potential (OrbMol-v2) plus a model of solvation (31 atoms): 771 s on 32 vCPUs (Intel Xeon).", "convergence of saddles, with the descents to their ends, by B3LYP-D4 in C-PCM water, in PySCF, 5 runs (31 atoms): 565 to 1,106 s each on 8 vCPUs (AMD EPYC).", "relaxation of the lowest candidates by B3LYP-D4 in C-PCM water, in PySCF, 5 runs (19 to 31 atoms): 190 to 520 s each on 8 vCPUs (AMD EPYC, Intel Xeon).", "vibrations by B3LYP-D4 in C-PCM water, in PySCF, 8 runs (31 atoms): 510 to 856 s each on 32 vCPUs (AMD EPYC).", "search by a learned potential (OrbMol-v2) plus a model of solvation, 3 runs (12 to 19 atoms): 130 to 287 s each on 16 vCPUs (AMD EPYC, Intel Xeon).", "vibrations by B3LYP-D4 in C-PCM water, in PySCF, 2 runs (16 to 19 atoms): 156 to 232 s each on 16 vCPUs (AMD EPYC, Intel Xeon).", "relaxation of the lowest candidates by B3LYP-D4 in C-PCM water, in PySCF, 4 runs (3 to 16 atoms): 17 to 162 s each on 4 vCPUs (AMD EPYC).", "vibrations by B3LYP-D4 in C-PCM water, in PySCF, 3 runs (3 to 12 atoms): 7 to 235 s each on 4 vCPUs (AMD EPYC, Intel Xeon).", "search by a learned potential (OrbMol-v2) plus a model of solvation, 2 runs (3 to 6 atoms): 10 to 18 s each on 4 vCPUs (AMD EPYC).", "def2-TZVPD single points in PySCF, in four functionals in SMD water, and in ωB97M-V also in C-PCM and a vacuum, 13 runs (3 to 31 atoms): 18 to 1,628 s each on 4 vCPUs (AMD EPYC, Intel Xeon)."]}